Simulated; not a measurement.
{"film": "amorphous InGaZnO₄ of low density (4.75 g/cm³)", "defect": "an oxygen vacancy", "method": "Plane-wave PAW DFT in VASP 6.6.1, with the potentials In_d, Ga_d_GW, Zn, O and H, at 450 eV, in a periodic amorphous cell of about 72 metal atoms, made self-consistent at the one k-point (¼, ¼, ¼). Each run begins with a rough one in PBEsol, which in a charged cell gives a BRMIX warning, as it starts from neutral atoms. Every run is a single point at a structure that r²SCAN relaxed in our DFT code, in a cell that a learned potential had quenched. A defect's structure is a minimum from a search about one site. It needn't be the lowest there, nor its charge the stable one. The cell has one defect for about 100 O, and a uniform background cancels any charge. Its O are matched to the perfect film's by the least movement, which also names any vacant site, and a distance from the defect is from the nearest of that site and its H. r²SCAN and LAK are meta-GGAs, and HSE06 is a screened hybrid. A shift is a core electron's binding energy, as XPS sees it, less its element's mean in the perfect cell. An initial-state shift has no hole, and is that of the depth of r²SCAN's 1s level, for the metals too. A shift with the hole comes from the cost in total energy of taking an electron from one atom's O 1s, In 3d, Ga 2p or Zn 2p shell and out of the cell, while the valence electrons relax, without spin, and the atoms and the other core electrons are held. That cost less the 1s level's depth is set against its mean over eight O, or two atoms of that metal, drawn at random from the perfect cell, and the difference is added to the initial-state shift. A defect's cell is aligned with the perfect one on the levels of the half of the atoms that lie furthest from the defect. The atoms described are any hydroxyl's O, the nearest metal to any H on metal and, where electrons are trapped, the nearby metal or pair of metals whose spheres gain most s electrons in r²SCAN. Beside an H, those must also match the metals that hold the electrons in our DFT code. If that leaves no O or no metal, the most changed one is added, which is that within 4 Å whose 1s level the defect moves most, up or down. In, Ga and Zn count as bonded to O within 2.65, 2.35 and 2.5 Å, and to H within 2.45, 2.2 and 2.25, and H to O within 1.3.", "film's_making": "The film is modelled by 8 cubic, periodic and stoichiometric cells of 168 atoms, with no surface and no hydrogen of their own. A learned potential cooled each from a melt, at 10 K/ps from 1,900 to 700 K, in a swollen box that it then released, which left it less dense, with wider voids. r²SCAN relaxed the cells to zero pressure, though a cube keeps a shear stress of about 1 GPa, and aged them: it put a vacancy (neutral, and +2) or a proton at each O, or a hydride beside each metal atom, relaxed, undid that and relaxed again, and kept any form that was over 0.04 eV lower with no O–O or metal–metal bond. A wider search can still find lower ones. A sputtered or ALD film isn't made so, and its structure may differ.", "known_errors": "An initial-state shift can have the wrong sign beside a defect: in our first 450 or so defects, r²SCAN's hole added 0.4 to 1.0 eV at a hydroxyl, and took 0.3 to 1.0 eV from a metal with trapped electrons, 0.2 ± 0.1 from a hydride's metal and 0.1 ± 0.2 from an O beside a vacancy. Beside a charged defect that was alone, with no free carriers, the shifts would be roughly 0.2 eV higher for each positive charge and lower for each negative one, which can be 100% of them, and that isn't added. The few drawn atoms leave the zero of the shifts with a hole unsure by about 0.04 eV, or 8% of a shift of 0.5 eV. In five defects' cells, a cutoff of 600 eV or four k-points moved r²SCAN's shifts by at most 0.01 eV, or 2% of their mean size. Between gases, such shifts were within about 5% of those of PySCF with all electrons, though each metal had only two or three gases. No larger cell was tried, and no second code has repeated a film.", "lab_check": "Against hydroxyls' measured O 1s shifts in eight crystalline hydroxides and oxyhydroxides, r²SCAN's were 14% (0.16 eV) off on average, mostly too small, which passes our bar of 25%. LAK's and HSE06's were 12% off. In amorphous InGaZnO₄, ZnGa₂O₄ and ZnAl₂O₄, seven separations of O 1s from a metal's line, less the same in that metal's own oxide, were 92% (0.23 eV) off in r²SCAN, which misses that bar, though the sources themselves scatter by 0.1 to 0.3 eV. The shifts of metal–metal bonds in GaSe and InSe had the right sign and were 33% too small, but are too few for a test. No shift at a vacancy or a hydride was checked.", "series": "XPS shifts: oxygen vacancies in amorphous InGaZnO₄ of low density (4.75 g/cm³)", "cell": {"name": "cell 2, site 127", "atoms_with_no_defect": "In24 Ga24 Zn24 O96", "side_Å": 13.91, "film's_density_g/cm³": 4.75}, "charge": "0", "metals_about_the_vacant_site_in_the_perfect_film": "InGa2", "atoms_within_4_Å_of_the_defect_or_described_below,_by_their_numbers_in_this_cell,_xyz_in_Å": "the vacant site: 0.00 0.00 0.00; Ga 46: -0.14 1.51 -0.06; In 16: -1.12 -0.82 -1.28; O 158: 0.73 -1.98 -1.24; O 96: -1.04 1.97 1.47; Ga 36: 2.28 -1.23 -0.71; O 131: 2.34 0.36 -1.67; O 100: 1.59 2.45 0.46; O 74: -2.39 -1.86 0.10; O 146: -0.25 2.54 -1.69; Zn 65: -1.76 -1.94 1.87; Zn 69: -0.67 0.95 3.04; O 89: 2.75 -1.77 0.97; Zn 57: 2.48 2.19 -1.16; O 166: -2.06 0.29 -2.83; Zn 53: 2.27 -0.61 2.65; O 133: 1.35 1.07 3.20; O 144: -1.40 -0.80 3.33; Ga 26: -1.11 1.80 -3.18; Zn 66: 2.67 2.02 2.02; O 154: -1.17 -2.38 -2.99", "atoms": [{"line": "O 1s of atom 100", "is": "the most changed O within 4 Å", "neighbours_(and_how_many_O_each_metal_has)": "Zn at 1.87 Å (3 O), Zn at 1.95 Å (4 O), Ga at 2.04 Å (3 O)", "from_the_defect_Å": 2.96, "in_the_perfect_film": "Zn at 1.90 Å (3 O), Ga at 1.94 Å (4 O), Zn at 1.98 Å (4 O), In at 2.48 Å (6 O)", "moved_from_there_Å": 0.22, "initial-state_shift_in_r²SCAN_eV": 0.26, "of_which_the_change_from_the_perfect_film_eV": -0.33, "shift_with_the_hole_eV": {"r²SCAN": -0.05, "LAK": -0.07, "HSE06": -0.09}}, {"line": "Ga 2p of atom 46", "is": "a metal with a share of the trapped electrons", "neighbours": "O at 1.83, 1.93 and 2.04 Å; nearest metal In at 2.81 Å", "from_the_defect_Å": 1.52, "in_the_perfect_film": "O at 1.80, 1.86, 1.86 and 1.94 Å; nearest metal Zn at 2.96 Å", "moved_from_there_Å": 0.4, "s_electrons_gained_in_r²SCAN": 0.1, "initial-state_shift_in_r²SCAN_eV": 0.11, "of_which_the_change_from_the_perfect_film_eV": -0.02, "shift_with_the_hole_eV": {"r²SCAN": -0.52, "LAK": -0.52, "HSE06": -0.55}}, {"line": "In 3d of atom 16", "is": "a metal with a share of the trapped electrons", "neighbours": "O at 2.12, 2.15, 2.18 and 2.32 Å; nearest metal Ga at 2.81 Å", "from_the_defect_Å": 1.89, "in_the_perfect_film": "O at 2.06, 2.09, 2.15, 2.18 and 2.23 Å; nearest metal Ga at 3.06 Å", "moved_from_there_Å": 0.38, "s_electrons_gained_in_r²SCAN": 0.08, "initial-state_shift_in_r²SCAN_eV": 0.23, "of_which_the_change_from_the_perfect_film_eV": -0.02, "shift_with_the_hole_eV": {"r²SCAN": -0.25, "LAK": -0.27, "HSE06": -0.28}}], "other_atoms_within_4_Å": {"columns": "the atom (and its neighbours), its distance from the defect in Å, its initial-state shift in r²SCAN, and the change in that from the perfect film, in eV", "rows": ["O 158 (InGa2) 2.45 0.07 0.07", "O 96 (InGaZn) 2.67 -0.45 -0.16", "Ga 36 (4 O) 2.68 0.29 0.23", "O 131 (InGaZn) 2.90 0.40 0.19", "O 74 (InGaZn) 3.03 0.25 -0.18", "O 146 (InGa2) 3.06 0.27 -0.24", "Zn 65 (3 O) 3.21 0.78 -0.05", "Zn 69 (4 O) 3.26 -0.01 -0.09", "O 89 (In2GaZn) 3.42 0.17 0.03", "Zn 57 (3 O) 3.50 0.65 -0.10", "O 166 (InGaZn) 3.51 -0.32 -0.32", "Zn 53 (4 O) 3.54 0.11 -0.11", "O 133 (Zn4) 3.64 -0.16 -0.10", "O 144 (GaZn2) 3.70 0.51 -0.07", "Ga 26 (4 O) 3.82 -0.33 -0.17", "Zn 66 (4 O) 3.91 0.04 -0.09", "O 154 (In2Ga) 4.00 -0.28 -0.03"]}, "initial-state_shifts_in_r²SCAN_of_the_cell's_95_O": {"mean_change_from_the_perfect_film_of_the_11_within_4_Å_eV": -0.1, "greatest_eV": {"here": 1.27, "at_the_same_sites_in_the_perfect_film": 1.26}, "number_over_+0.8_eV": {"here": 3, "at_the_same_sites_in_the_perfect_film": 3}}, "mean_seconds_for_one_hole_on_16_vCPUs,_with_the_last_two_starting_from_r²SCAN's_orbitals": {"the start in PBEsol": 294, "r²SCAN": 434, "LAK": 550, "HSE06": 2564}, "run_times": ["r²SCAN ground state, with core levels and field gradients, in VASP, 2 runs (167 to 168 atoms): 542 to 650 s each on 16 vCPUs (Intel Xeon).", "single points with a core hole in r²SCAN, then LAK, then HSE06, in VASP, 3 runs (167 atoms): 3,179 to 4,634 s each on 16 vCPUs (AMD EPYC, Intel Xeon).", "LAK ground state, with core levels and field gradients, in VASP (167 atoms): 1,086 s on 16 vCPUs (AMD EPYC).", "HSE06 ground state, with core levels and field gradients, in VASP (167 atoms): 3,255 s on 16 vCPUs (AMD EPYC)."]}